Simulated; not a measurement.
{"formula": "SrMnRhP2", "space_group": "I-4m2", "property": "magnetocrystalline anisotropy and orbital moments", "method": {"name": "r²SCAN with spin–orbit coupling, in the projected form, by second variation, summed by tetrahedra", "program": "dft", "known_error": "On 20 ferromagnetic metals in our tests, given their measured structures and orders, it had the measured easy direction for 16 and the anisotropy constant within a factor of two for 10, but another order can reverse its sign. r²SCAN has no unique form for spins that can tilt. On 60 random magnets with small cells, in the DFT code but with smearing, older PAW data and coarser k-meshes, the spin–orbit part in its multicollinear form, which we trust less, differed from the projected form's by a median of 21%, and had the other sign for 6. In the projected form, second variation came within 10% of self-consistent runs for 56 of the 58 of those that had both."}, "notes": ["In the calculated order, spins are opposed in half of the Mn–Mn pairs at 3.95 Å and in all at 5.58 Å. The real crystal's pattern can be another.", "The anisotropy is for 0 K, and includes the dipolar energy. We haven't tested the orbital moments against measurements.", "The remaining notes are on the crystal's structure and ground state.", "r²SCAN can give a metal moments that are too large, or that the real one lacks, and can choose the wrong order."], "caution": "The crystal's structure or ground state is in some doubt; see the notes after the results.", "values": {"anisotropy_constant_MJ_per_m3": 0.51, "anisotropy_energy_meV_per_magnetic_atom": 0.29, "easy_axis": "[1 0 −4]", "hard_axis": "[1 0 0.03]", "direction_is_clear_of_the_k_point_error": true, "orbital_moments_μB": {"spins along [1 0 −4]": {"Mn": -0.001, "P": -0.002}, "spins along b": {"Mn": 0.022, "P": 0.003}}}, "structure": {"cell": {"a": 3.949, "c": 11.852}, "sites": [["Sr", "2a", 0, 0, 0], ["Mn", "2c", 0, 0.5, 0.25], ["Rh", "2d", 0, 0.5, 0.75], ["P", "4e", 0, 0, 0.3581]], "relaxed_in": "r²SCAN", "starting_structure": "a calculated one from the Open Quantum Materials Database"}, "ground_state": {"method": "r²SCAN", "program": "dft", "energy_above_hull_meV_per_atom": 74, "magnetic_order": "antiferromagnetic"}, "notes_on_the_results": {"notes": ["Spin–orbit coupling is added to the collinear state by second variation. In r²SCAN the spin moments within atomic spheres are Mn ±3.08; P ±0.09 and 0.00 μB.", "The easiest direction is [1 0 −4]. Spins along b cost 0.294 meV per magnetic atom more, and along [1 0 0.03], the hardest, 0.598. The barrier between the first two is K = 0.51 MJ/m³, to within about 0.04 from the k-points and how they are summed. The order has less symmetry than the crystal, and this is for the domain whose spins are reversed by the shortest step along a and kept by that along b.", "In meV per magnetic atom, the energy along b less that along [1 0 −4] is made of +0.302 from spin–orbit coupling in second variation with smearing, +0.008 from removing the smearing and −0.016 from the dipolar fields between the atoms (without a sample's shape). Half the change in each element's spin–orbit energy is Sr +0.025, Mn +0.331, Rh −0.070, P +0.022. That splits what two elements cause together equally between them, and would add up to the first part if second order were exact.", "Orbital moments are means over a site's atoms, projected on orthogonalised (Löwdin) atomic orbitals, in second variation, and positive where parallel to the atom's spin.", "The dipolar part is summed over the spin density of the run without spin–orbit coupling. It leaves out each atom's field on itself, taking an atom to be all the points that lie nearest to it. With touching spheres as the atoms, it would be −0.013 meV per magnetic atom, in place of −0.016.", "In its projected form, r²SCAN sees the spin density only along the direction that is being tested, so a tilt of the spins away from that direction has no exchange field.", "The finest k-mesh has 1,800 points. The directions' energies are summed on it by tetrahedra, which have no smearing but converge more slowly with the k-mesh. The density, the spin and orbital moments and the elements' shares have a Gaussian smearing of 0.1 eV. The PAW data and the cutoff, of 528 eV, are the defaults of the DFT code.", "The remaining notes are on the crystal's structure and ground state.", "In its magnetic order, a distortion strains the crystal by up to 0.6% and shifts atoms by up to 0.02 Å, which is averaged out in the structure that is given."]}, "run_times": {"this_property": ["r²SCAN single point (10 atoms, 225 k-points, spin-polarised): 86 s on 4 vCPUs (Intel Xeon).", "NumPy and SciPy, dipolar sum over the spin density: 9 s on 4 vCPUs (Intel Xeon).", "r²SCAN single point with force-theorem magnetic anisotropy, continued from the converged state (10 atoms, 225 k-points, 1,800-point k-mesh for the non-self-consistent bands, spin-polarised): 23 min on 4 vCPUs (Intel Xeon).", "Together these used 99 vCPU-minutes."]}}